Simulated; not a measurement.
{"formula": "Li2EuSiO4", "space_group": "I-42m", "property": "orbital make-up of the electronic states", "method": {"name": "r²SCAN, with Löwdin's projections of the states", "program": "our DFT code", "known_error": "In our tests on 61 crystals, our DFT code and VASP agreed within 0.05 eV on a centre and 1 point on a share nine times in ten, but another choice of orbitals often changes a share by 10 to 60% of itself, and typically moves a centre by 0.1 eV, or by 0.3 for an early metal's d and 0.7 for a metal's p."}, "notes": ["Our DFT code projects the states on free atoms' orbitals, made orthogonal by Löwdin's method, and our own script averages over energy, so counts and shares are approximate.", "A shell's centre is the mean energy of the middle 80% of its filled states, over all its element's atoms, and its marks are the means around their 10% and 90% points. Its count includes its share of the bonds, so a formally empty shell has one too.", "What a shell has below the lowest energy that is counted, as in the 2s bands of N, O and F, is left out, so its count can be short.", "Energies are from the valence-band top, and states are counted down to −12 eV. A shell may have gaps between its marks, so its centre is a mean and needn't be a level. Weight in a distant band can pull a mark far out, and the centre too.", "The shares of the highest filled and the lowest empty state are means over any states that are degenerate with them. Those within 0.3 eV can differ, since a flatter band nearby can outweigh that state.", "The d shell of Eu is wide enough to take in part of the neighbours' states, so its weight in the filled states can be too high.", "These states are calculated without spin–orbit coupling, which would split Eu 4f.", "The remaining notes are on the crystal's structure and ground state.", "r²SCAN can make the volume of a compound of divalent Eu 5% too small.", "r²SCAN puts europium's filled 4f states too high, so the real gap may be much wider than r²SCAN's.", "r²SCAN can choose the wrong magnetic order, or give one to a crystal that really has none."], "caution": "Some of these results are doubtful; see the notes after them.", "structure": {"cell": {"a": 5.148, "c": 6.671}, "sites": [["Li", "4d", 0, 0.5, 0.25], ["Eu", "2a", 0, 0, 0], ["Si", "2b", 0, 0, 0.5], ["O", "8i", 0.1837, 0.1837, 0.3569]], "relaxed_in": "r²SCAN", "starting_structure": "a calculated one from the Open Quantum Materials Database"}, "values": {"filled_shells": {"Eu 5d": {"electrons_per_atom": 0.9, "centre_eV": -6.83, "lower_mark_eV": -9.0, "upper_mark_eV": -4.6}, "Eu 4f": {"electrons_per_atom": 7.0, "centre_eV": -0.07, "lower_mark_eV": -0.1, "upper_mark_eV": 0.0}, "Si 3p": {"electrons_per_atom": 0.9, "centre_eV": -8.1, "lower_mark_eV": -8.7, "upper_mark_eV": -7.0}, "O 2p": {"electrons_per_atom": 5.1, "centre_eV": -6.54, "lower_mark_eV": -8.9, "upper_mark_eV": -5.1}}, "shares_within_0.3_eV_of_the_valence_band_top_percent": {"Eu 4f": 98, "O 2p": 1, "Eu 5d": 1}, "shares_within_0.3_eV_of_the_conduction_band_bottom_percent": {"Eu 4f": 5, "O 2p": 3, "Eu 5d": 3, "the rest": 89}, "shares_of_the_highest_filled_state_percent": {"Eu 4f": 98, "O 2p": 1, "Eu 5d": 1}, "shares_of_the_lowest_empty_state_percent": {"Eu 4f": 7, "Eu 5d": 1, "O 2p": 1, "the rest": 91}, "other_spins_edge_below_the_valence_band_top_eV": 4.73, "other_spins_edge_above_the_conduction_band_bottom_eV": 0.19, "top_and_bottom_have_opposite_spins": false}, "ground_state": {"method": "r²SCAN", "program": "our DFT code", "energy_above_hull_meV_per_atom": 5, "magnetic_order": "ferromagnetic"}, "notes_on_the_results": {"notes": ["The rest of the states lies in shells that aren't named, such as most elements' outer s, or in no orbital, as between the atoms. At the conduction-band bottom it is so large that the named shells are a poor description. Most metals' empty p shells aren't projected on, so their neighbours' counts and shares take in part of that weight.", "The remaining notes are on the crystal's structure and ground state.", "The crystal lies 5 meV per atom above another structure of this formula, one from the Materials Project in space group P3_121."]}, "run_times": {"this_property": ["Our DFT code, r²SCAN single point with density of states (8 atoms, 7×7×7 k-mesh, 15×15×15 k-mesh for the density of states, spin-polarised): 38 s on 16 vCPUs (Intel Xeon)."]}}